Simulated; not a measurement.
{"formula": "Fe2O(CO3)2", "space_group": "C2/c", "property": "magnetocrystalline anisotropy and orbital moments", "method": {"name": "r²SCAN with spin–orbit coupling, in the projected form, by second variation, without the spins' canting", "program": "dft", "known_error": "On insulators with first-row d³ or high-spin d⁵ ions in our tests, it missed the measured anisotropy by up to 0.35 meV per magnetic atom. On eight of those in the DFT code, second variation missed by up to 0.13 meV, which was half of that crystal's measured value, and gave the wrong sign for one with a tiny anisotropy. r²SCAN has no unique form for spins that can tilt. On 60 random magnets with small cells, in the DFT code but with older PAW data and coarser k-meshes, the spin–orbit part in its multicollinear form, which we trust less, differed from the projected form's by a median of 21%, and had the other sign for 6."}, "notes": ["These values belong to the calculated collinear order, which may well not be the real one, and another order would have others.", "The anisotropy is for 0 K, and includes the dipolar energy. We haven't tested the orbital moments against measurements.", "An element's sites are numbered as they come in the structure.", "The remaining notes are on the crystal's structure and ground state.", "In our tests on oxides, the gap in r²SCAN with a U missed measured ones by 0.5 eV on average, and was about as often too wide as too narrow.", "r²SCAN+U+rVV10 can choose the wrong magnetic order, or give one to a crystal that really has none."], "caution": "Some of these results are doubtful; see the notes after them.", "structure": {"cell": {"a": 4.856, "b": 8.625, "c": 12.906, "beta": 92.19}, "sites": [["Fe", "8f", -0.0499, 0.0861, 0.1179], ["C", "8f", 0.0664, 0.2387, 0.9052], ["O", "4e", 0, 0.0315, 0.25], ["O", "8f", 0.0607, 0.1175, 0.5592], ["O", "8f", 0.0593, 0.365, 0.6124], ["O", "8f", 0.1759, 0.2731, 0.1093]], "relaxed_in": "r²SCAN+U+rVV10 (U = 2.5 eV on Fe)", "starting_structure": "a calculated one from the Materials Project"}, "values": {"anisotropy_constant_MJ_per_m3": 0.012, "anisotropy_energy_meV_per_magnetic_atom": 0.0051, "easy_axis": "b", "hard_axis": "[0.28 0 1]", "direction_is_clear_of_the_known_error": false, "orbital_moments_μB": {"spins along b": {"Fe": 0.017}, "spins along [1 0 −0.02]": {"Fe": 0.017}}}, "ground_state": {"method": "r²SCAN+U+rVV10", "program": "dft", "energy_above_hull_meV_per_atom": 85, "magnetic_order": "antiferromagnetic"}, "notes_on_the_results": {"notes": ["In the calculated order, spins are opposed in all of the Fe–Fe pairs at 3.43 Å and in all at 4.54 Å. The real crystal's pattern can be another.", "Spin–orbit coupling is added to the collinear state by second variation. In r²SCAN the spin moments within atomic spheres are Fe ±3.56, O2 ±0.06, O3 ±0.08, O4 ±0.09 μB. This calculation leaves out the U, so its moments and gap differ from the ground state's. Without spin–orbit coupling, and on a rough k-mesh, the gap is about 2.2 eV.", "The easiest direction comes out as b. Spins along [1 0 −0.02] cost 0.0051 meV per magnetic atom more, and along [0.28 0 1], the hardest, 0.1661. The barrier between the first two is K = 0.0120 MJ/m³, to within about 0.0001 from the k-points and their smearing. K is less than semilocal functionals usually miss by in an insulator, so which direction is easier isn't settled.", "In meV per magnetic atom, the energy along [1 0 −0.02] less that along b is made of +0.0108 from spin–orbit coupling in second variation and −0.0057 from the dipolar fields between the atoms (without a sample's shape). Half the change in each element's spin–orbit energy is Fe +0.0088, C +0.0000, O +0.0031. That splits what two elements cause together equally between them, and would add up to the first part if second order were exact.", "Orbital moments are means over a site's atoms, projected on orthogonalised (Löwdin) atomic orbitals, in second variation, and positive where parallel to the atom's spin.", "The dipolar part is summed over the spin density of the run without spin–orbit coupling. It leaves out each atom's field on itself, taking an atom to be all the points that lie nearest to it. With touching spheres as the atoms, it would be −0.0100 meV per magnetic atom, in place of −0.0057.", "In its projected form, r²SCAN sees the spin density only along the direction that is being tested, so a tilt of the spins away from that direction has no exchange field. Symmetry lets the spins cant when they lie along some of these directions. The projected form leaves out the energy of that canting, which can exceed the whole anisotropy, and reverse its sign. Second variation in the multicollinear form, which includes canting but can also give an ion a false anisotropy, above all one of spin ½, would make the whole energy along [1 0 −0.02] less that along b +0.0195 meV per magnetic atom, in place of +0.0051.", "The finest k-mesh has 360 points, with a smearing of 0.05 eV. The directions are compared by their free energies at that smearing. The PAW data and the cutoff, of 594 eV, are the defaults of the DFT code.", "The remaining notes are on the crystal's structure and ground state.", "The crystal's relaxation moved far from the starting structure.", "The crystal's strongest bonds, judged by their lengths, formed layers before its relaxation, and now form a three-dimensional network.", "A non-collinear magnetic order, of which none was calculated, is likely to be lower."]}, "run_times": {"this_property": ["r²SCAN single point (22 atoms, 45 k-points, spin-polarised): 25 s on 4 vCPUs (Intel Xeon).", "NumPy and SciPy, dipolar sum over the spin density: 16 s on 4 vCPUs (Intel Xeon).", "r²SCAN single point with force-theorem magnetic anisotropy, continued from the converged state, 2 runs (22 atoms, 45 k-points, 360-point k-mesh for the non-self-consistent bands, spin-polarised): 3.5 to 4.5 min each on 4 vCPUs (Intel Xeon).", "Together these used 35 vCPU-minutes."]}}